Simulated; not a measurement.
{"formula": "TlAg3Cl2F6", "space_group": "C2/m", "property": "band gap", "method": {"name": "HSE06, without phonons or spin–orbit coupling, but for the values that name the coupling", "program": "dft", "known_error": "We have no test on such magnets, and in our tests on 44 magnetic insulators of 3d metals HSE06 missed the measured gap by 0.7 eV on average."}, "notes": ["Whether the gap is direct is judged in the zone of the magnetic cell, which is twice as large as the crystal's primitive cell and folds its bands.", "That is with the moments along c, and is only an estimate, since a magnet's band edges may be other states in the two methods.", "The remaining notes are on the crystal's structure and ground state.", "r²SCAN can choose the wrong magnetic order, or give one to a crystal that really has none."], "structure": {"cell": {"a": 12.694, "b": 6.824, "c": 4.825, "beta": 93.22}, "sites": [["Tl", "2a", 0, 0, 0], ["Ag", "2d", 0, 0.5, 0.5], ["Ag", "4e", 0.25, 0.25, 0], ["Cl", "4i", 0.3254, 0, 0.7055], ["F", "4i", 0.164, 0, 0.1959], ["F", "8j", 0.0692, 0.2319, 0.7635]], "relaxed_in": "r²SCAN", "starting_structure": "a calculated one from the Alexandria database"}, "values": {"band_gap_eV": 0.66, "gap_type": "indirect", "least_direct_gap_eV": 0.75, "band_gap_with_spin_orbit_eV": 0.65, "sizes_of_the_largest_moments_within_atomic_spheres_μB": {"Ag": 0.43, "Cl": 0.23}}, "ground_state": {"method": "r²SCAN", "program": "dft", "energy_above_hull_meV_per_atom": 48, "band_gap_eV": 0.09, "band_gap_with_spin_orbit_eV": 0.08, "magnetic_order": "antiferromagnetic"}, "notes_on_the_results": {"notes": ["The gap with spin–orbit coupling is HSE06's, less the 0.01 eV that the coupling takes from the gap in r²SCAN on this structure.", "The coupling changes the ground state's gap by at most a third, and on average narrows its direct gaps by under a third of the least one, so the bands are taken not to be inverted by it."]}, "run_times": {"this_property": ["HSE06 single point with band energies, 3 runs (24 atoms, 24 k-points, spin-polarised): from 2.7 min (bands at 8 k-points) to 3.2 min (bands at 14 k-points) on 16 vCPUs (Intel Xeon), summing to 8.7 min.", "PBEsol+U single point, 2 runs (24 atoms, 8 k-points, spin-polarised): 27 to 37 s each on 4 vCPUs (Intel Xeon).", "PBEsol+U search for the lowest filling of the orbitals (24 atoms, 8 k-points, spin-polarised, light settings): 31 s on 4 vCPUs (Intel Xeon).", "Together these used 2.4 vCPU-hours."]}}